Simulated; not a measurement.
{"formula": "MnSO4", "space_group": "P-1", "property": "magnetic ground state among collinear orders", "method": {"name": "r²SCAN+U (U = 1.7 eV on Mn)", "program": "dft", "known_error": "On oxides and halides with a U in our tests, it told rightly whether a magnet has a net moment or is an antiferromagnet in 158 of 184, missed measured ordered moments by 0.3 μB on average, and gave an order to 10 of 11 that really have none. Its competing phases and elements may have used any of our builds. Put on one zero, their energies agreed within 0.13 meV per atom in nine of ten, but about one magnetic run in fifty ended in another state."}, "notes": ["The moments are spins alone, and a site's is that within a sphere whose radius is about 0.4 of its atom's shortest bond.", "A label such as Mn1 counts that element's sites, in the structure's order.", "In our tests on oxides of divalent Mn or Ni, the gap in r²SCAN with a U was mostly too narrow, by up to 1.8 eV."], "caution": "Some of these results are doubtful; see the notes after them.", "values": {"magnetic_order": "ferrimagnetic", "kind_of_order_is_decided_in_this_method": true, "net_moment_μB_per_formula_unit": 0.0, "site_moments_μB": {"Mn1": 4.28, "Mn2": -4.08}, "list_of_orders": [{"order": "spins opposed in all of the Mn1–Mn2 pairs at 4.02 Å, none at 4.78 Å and none of the Mn1–Mn1 pairs at 4.90 Å", "energy_meV_per_magnetic_atom": -4.4}, {"order": "the ground state's order (spins opposed in all of the Mn1–Mn2 pairs at 4.02 Å, all at 4.78 Å and none of the Mn1–Mn1 pairs at 4.90 Å)", "energy_meV_per_magnetic_atom": -4.2}, {"order": "spins opposed in all of the Mn1–Mn2 pairs at 4.02 Å, all at 4.78 Å and all of the Mn1–Mn1 pairs at 4.90 Å", "energy_meV_per_magnetic_atom": -3.9}, {"order": "parallel spins", "energy_meV_per_magnetic_atom": 0}]}, "structure": {"cell": {"a": 4.895, "b": 4.969, "c": 7.617, "alpha": 86.51, "beta": 67.44, "gamma": 68.42}, "sites": [["Mn", "1a", 0, 0, 0], ["Mn", "1h", 0.5, 0.5, 0.5], ["S", "2i", 0.1976, 0.3997, 0.2151], ["O", "2i", -0.0245, 0.3084, 0.3798], ["O", "2i", -0.07, 0.2819, 0.7838], ["O", "2i", 0.2481, 0.256, 0.0372], ["O", "2i", 0.508, 0.3049, 0.2418]], "relaxed_in": "r²SCAN+U (U = 1.7 eV on Mn)", "starting_structure": "a calculated one from the Open Quantum Materials Database"}, "ground_state": {"method": "r²SCAN+U", "program": "dft", "energy_above_hull_meV_per_atom": 85}, "notes_on_the_results": {"notes": ["By their coarse meshes of k-points, the list's energies can be several meV off.", "The crystal's relaxation moved far from the starting structure.", "The crystal lies 85 meV per atom above another structure of this formula, a measured one (COD 1538523) in space group Cmcm.", "Spins are opposed in all of the Mn1–Mn2 pairs at 4.02 Å and in all at 4.78 Å.", "No state is clearly lower than this one, of those found from 17 collinear starts. The list's distances and energies, per Mn, are from rougher runs with fewer k-points, on the structure relaxed from parallel spins. With the full k-points, and relaxed only where that promised a gain, this state lies 4.2 meV per Mn below parallel spins. Relaxing this order promised next to no gain, so its structure is the one to which the parallel start relaxed. In rougher runs, whose k-points may differ, another magnetic order lies only 0.2 meV per Mn below the one that is given, and has a gap in r²SCAN+U that is about 0.3 eV wider. The list leaves out further states, from −3.0 up."]}}